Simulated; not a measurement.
{"film": "RhSi", "face": "MnP-type RhSi(011)", "precursor": "Rh(acac)3", "co_reactants": ["SiHCl3", "H2"], "abbreviations": {"Hacac": "acetylacetone (enol), C5H8O2", "acac": "acetylacetonate, C5H7O2"}, "about": "A calculated cycle of thermal atomic layer deposition (ALD), in growth on one face of the film itself, so it says nothing of nucleation on another material. Its values are calculated, and use a measurement only where they say so. The precursor and the process may never have been tried, and volatility wasn't calculated. * marks an adsorbed species, (g) a gas and (s) a solid. Formulas show which atoms are joined, and no multiple bonds.", "caveat": "In rev-vdW-DF2's tests of this slab with Cl, CO and an adatom, a finer k-mesh than the energies' moved an energy of adsorption by up to 0.02 eV (1.2%), and more held layers by 0.05 eV (3.8%), where the percentages are of those energies' mean size. The film is taken to be this form of the crystal, though it may grow in another, or be amorphous.", "series": ["Thermal ALD on MnP-type RhSi(011) with SiHCl3 and then H2, in which the metal's precursor changes", "Thermal ALD on MnP-type RhSi(011) from Rh(acac)3, in which the co-reactant changes", "Thermal ALD from Rh(acac)3 and SiHCl3 and then H2, in which the film or its face changes"], "conditions": "Rh(acac)3 at 10 Pa for 2 s, then SiHCl3 at 100 Pa for 10 s, then H2 at 100 Pa for 10 s, each followed by 5 s in vacuum.", "method": {"slab": "The slab was cut from the crystal at rev-vdW-DF2's lattice (a = 5.570, b = 3.107, c = 6.393 Å), and is 7.0 Å thick, with its lowest 50% of atoms held and Si outermost. In rev-vdW-DF2 it had the lowest surface energy of 38 endings of 9 low-index faces that aren't polar, each in its smallest cell, at chemical potentials midway between those of the film's equilibria with its two neighbouring solids.", "dft": "Plane-wave PAW DFT in our DFT code. Each adsorbed fragment and each step was calculated alone on a slab about 11 to 14 Å wide. Learned potentials proposed poses and paths, and rev-vdW-DF2 gave the structures and the adsorbates' harmonic vibrations. r²SCAN+rVV10, optB88-vdW and RPBE are single points on those. optB88-vdW is close kin to rev-vdW-DF2, so their agreement shows little. RPBE has no dispersion, and can leave a molecule unbound on those structures, which acts as a false barrier to its landing, so its kinetics means little for bulky precursors.", "network": "The steps were listed by rule: the loss of each ligand, the scissions of small fragments, chosen transfers of H and of ligands, and the ways to volatile products. A step outside that list may be faster. A metal complex or silane that any of our cycles doses is taken only in the pose in which it lands, even where a step makes it on the face. Some have a form that is lower by 0.2 to about 2 eV, so such a step can be far too slow. A larger ligand breaks down only by the one or two routes that a rough search with the learned potential PET-MAD found easiest, and takes H in one order. That choice matters: for one Ru precursor, adding other cycles' carbon fragments cut the growth 7 to 600 times, and the precursor's own deposition thousands of times.", "rates": "Harmonic transition-state theory, on the adsorbates' own modes less a saddle's lowest, with those under 50 cm⁻¹ raised to that, and ideal gases with their full entropy. There's no tunnelling, and equivalent paths count once. Diffusion and a molecule's landing in its adsorbed state are assumed to have no barrier. An atom joins or leaves a solid, with no barrier, as a bare adatom. On a flat face a lone one usually lies well above the solid, so the last ligand may leave more easily at a real step or island. A metal atom can also do so with one of the face's O, as at a kink, and in a further run with one halogen. Either can give etching, which may or may not be real. Where DFT's layers of a compound film's own elements, or of Al or Zn, gather into islands, atoms also pass straight between those and the solids, which can speed etching as well as growth, though a step's values are a lone adatom's. Other atoms first have to leave theirs.", "simulation": "Our own mean-field rate equations, with 15 sites a nm² and nothing fitted to measurements, ran from the clean face for up to 100 cycles. Residues can go on building up for thousands, so even a growth that isn't marked as still changing may later fall, or stop. By-products never return, one with a metal, Si or B but no C or H leaves no faster than its vapour pressure in that functional allows (where it isn't also a reactant, and the calculated solids and 100 Pa of O2 can make it up; RPBE's is often many powers of ten above the others', and can give false etching), and the face keeps its structure. In a cycle, residues stay on top and block the face, and a solid that their chemical potentials favour is only noted. The precursor was also run by itself, on the steps that all its cycles on this face share, and once more with its metal's carbides, nitrides, oxides and phosphides free to grow and one atomic layer of the film within reach. Any carbon of its own can also become graphite, with no barrier, in a third such run, and in no other. In those three its own O, and its N except on a nitride, are crowded as its other fragments are. No other solid has a surface of its own, so the model can miss the growth of an oxide that ends a real window. The cycles ended sooner only where they repeated exactly, or were very slow to integrate. Any others are marked as still changing if their deposit varied by over 5% plus 0.005 atoms a nm² in the last 30, unless they swing. A swing's mean can depend on the time steps. The metal and each calculated compound of the film's two elements can grow, with no barrier to nucleation or to mixing, though a bare metal atom reaches a compound only through its pure solid, and one atomic layer of the earlier film can react in each cycle, or in the whole of a reactant's run by itself. Many windows rest on that depth. Si or B that nothing takes up stays adsorbed, so its dose limits itself by assumption. Bare foreign adatoms that are under 1e-20 a site name no solid, unless the face also holds islands of them, or bare carbon chains. A gas whose solids weren't calculated is assumed to have another halide's vapour pressure: RhCl3 takes RhI3's. In rev-vdW-DF2 at 300 °C, 37 pairs of one metal's like chlorides, bromides and iodides, of which at least one was under 100 Pa, differed by a mean 0.8 powers of ten (6% of the free energy of vaporisation), and Mo's and Rh's fluorides by up to 4.", "crowding": "A fragment's binding weakens as in DFT's layers of it, or of one with the same two or more atoms other than H, and steeply beyond the densest, which a small cell can make too sharp for a large ligand. Any other, and NH3, is raised by the layer's spreading pressure times its van der Waals footprint, and if it's volatile by at most its binding. Any attraction in DFT's layers is left out, unless single atoms gather into islands. A gas with a calculated vapour pressure counts as volatile above 1e-4 Pa, a sharp switch that can itself start or stop the growth. Only this cycle's own layers lend their curves, so another cycle on this face may crowd the same fragment differently. A molecule that may lie on top of the layer takes almost no room, so one that evaporates slowly can pile up past a layer. A metal complex's saddle is raised as its reactants are, and any other by the mean of its two sides. There are no hydrogen bonds between unlike species, so NH3 and H2O are hindered too much. In 5678 of our rev-vdW-DF2 calculations of a fragment or a saddle in a layer of another, made after this rule was chosen, the mean rise was 0.52 eV, and 0.80 eV by this rule, whose mean error was 0.50 eV (77% of the rises' mean size). 40% of those layers were of O, CO, Cl or F, and 75% on pure metals. A full layer can jam, since a step's products need their whole size in it, which can give a false lack of growth. Growth can be very sensitive to those sizes: making one residue 7% smaller cut one cycle's a hundredfold, and giving fragments that differ only in H their own sizes, in place of one, moved some onsets by over 200 K, in several functionals alike. The model also assumes that H crowds only H, that bare metal atoms crowd only each other, that a co-reactant's own O, N, halogen, Si, B, Al or Zn species crowd only each other (but for O beside a halide or oxide precursor), and that all the rest crowd each other. In DFT's layers those groups do crowd each other. The assumption stands in for a real layer's defects and for reactions on top of it, so the groups' amounts can add up to more than a real face holds. One further run has a single group. Where a layer was calculated in two cells, and its lone fragment binds more strongly in the wider one than in the narrower, that gain is left out, as is any smaller repulsion."}, "checks_against_measurements": ["This model missed our pass mark against published processes (70% of each outcome right, and temperatures within 50 K, better than guessing their median and 75% in order). So did an earlier version, whose cases guided its changes. It ran at its own doses, on flat faces, and is fitted to no case, but wasn't built blind to any. Growth counted, self-limited or not, at any temperature that the paper tried, unless one foreign solid stayed favoured. The figures are rev-vdW-DF2's. Its new cases are too few for a pass. Of 6 processes that grew the metal, it grew it in 3, but all of those are just old cases with one more dose. In 6 that grew an oxide or a nitride, it grew no metal, but nothing else either. For 7 precursors, its temperatures of decomposition were a mean 219 K from the published ones (42% of the absolute temperature; +162 K with its sign), or 120 K (23%; +40 K) if their carbon can become graphite, against 85 K for guessing their median. Many of the published ones are only upper bounds, and one is disputed. On the old cases, which are no test of the changes, it grew the metal in 19 of the 24 that did (RPBE in 4, and rev-vdW-DF2 in 2 if every adsorbate crowds every other), and wrongly in 3 of the 11 that didn't. It was off by 78 K (16%; +58 K) in 18 lowest reported temperatures of growth, against 47 K for guessing, and by 267 K (50%; +255 K) in 8 of decomposition, or 126 K (24%; +37 K) with graphite, against 86 K. Temperatures outside 50 to 650 °C count as those ends, and without graphite 9 of the 15 precursors didn't decompose below 650 °C. Most of the processes that grew the metal burn the ligands of Ru, Rh or Ir, and none confirms the model's growth from a chloride, or of a silicide or an aluminide.", "Against the tabulated enthalpies of 26 whole reactions of 12 precursors (halides, carbonyls and RuO₄), for each molecule of precursor, the mean absolute error was 1.57 eV (47% of the mean size) in rev-vdW-DF2, 1.59 (47%) in r²SCAN+rVV10, 1.94 (57%) in optB88-vdW and 1.76 (52%) in RPBE. Every one was too far uphill in every method, so the methods' spread doesn't show this error. VASP repeated three of them in all but RPBE, and was a further 0.05 to 0.36 eV uphill (2% to 13% of the error). In rev-vdW-DF2, 93 differences between them of over 0.3 eV (5.1 on average) were 15% off, and 95% had the right sign. So rev-vdW-DF2 missed our pass mark (0.5 eV and 15%). For 3 that burn two precursors' ligands, the mean absolute error was 5.53 eV (8.9% of the mean size) in rev-vdW-DF2, 4.46 (7.1%) in r²SCAN+rVV10, 5.67 (9.1%) in optB88-vdW and 4.88 (7.8%) in RPBE. So rev-vdW-DF2 missed our pass mark (the same).", "Against 15 barriers of small molecules on Ru, Rh, Ir and NiAl, derived from measurements (three are those of functionals that match molecular beams, one of them RPBE), the mean absolute error was 0.41 eV (46% of the mean size) in rev-vdW-DF2, 0.50 (55%) in r²SCAN+rVV10, 0.35 (39%) in optB88-vdW and 0.16 (18%) in RPBE. On average rev-vdW-DF2 put the 7 from the gas 0.56 eV (77%) too low, the 5 splittings on the surface 0.29 eV (31%) too low and the 3 recombinations 0.28 eV (22%) too high. In rev-vdW-DF2, 29 differences between them of over 0.2 eV (0.87 on average) were 58% off, and 86% had the right sign. So rev-vdW-DF2 missed our pass mark (0.2 eV and 25%, with differences under 50% off and 85% right in sign). RPBE met it. Trends between faces are barely tested. No measured case had a halogen, a precursor or a large ligand, or was on Mo or a silicide.", "Against 9 binding energies of H, O and small molecules on Ru, Rh and Ir, derived from measurements, the mean absolute error was 0.33 eV (29% of the mean size) in rev-vdW-DF2, 0.49 (43%) in r²SCAN+rVV10, 0.33 (29%) in optB88-vdW and 0.29 (25%) in RPBE. In rev-vdW-DF2, all of them were too strong. RPBE's error is mostly that of NH₃ and two alkanes, which it binds too weakly or not at all. In rev-vdW-DF2, 7 differences between them of over 0.2 eV (0.61 on average) were 25% off, and 100% had the right sign. So rev-vdW-DF2 missed our pass mark (0.2 eV and 25%, with differences under 50% off and 85% right in sign). Trends between faces are barely tested. No measured case had a halogen, a precursor or a large ligand, or was on Mo or a compound."], "this_network": {"fragments": 82, "steps": {"with a saddle": 114, "with no saddle on their lowest proposed path": 2, "with an estimated top": 4, "dropped, since a fragment of theirs falls apart by itself": 1}, "layers": 17}, "how_steps_are_given": "Each functional's list is the reaction energy and the barrier (electronic, in eV), and log10 of the rate constant per second at 200, 300 and 400 °C. All are for the bare face, and count from reactants that lie apart, so crowding changes them. A rate is the constant times each reactant's coverage, and a landing's is for one site at its dose's pressure. The bonds and the prefactor are rev-vdW-DF2's, and the prefactor goes with the electronic barrier at 300 °C. The lists of fastest steps rank only scissions, chosen transfers and desorption, and not additions or most other reverse steps, which may be faster.", "cycle": {"simulation": "rev-vdW-DF2's at 325 °C", "outcome": "self-limited growth, with solid SiO2 favoured", "its last cycle's balance for each Rh atom, to two figures, without traces but with side reactions, which an endless supply of gas can make huge": "Rh(acac)3(g) + 2.7 SiHCl3(g) + 1.1 H2(g) → 0.017 Rh5Si3(s) + 0.91 RhSi(s) + 0.072 CH3CHCH2(g) + 2.8 CH3CCH(g) + 1.7 SiCl2(g) + 1.8 CH2CO(g) + 0.12 C2H4(g) + 0.12 CO2(g) + 0.38 C2H2(g) + 1.6 CO(g) + 4.6 HCl(g) + 2.4 H2O(g)", "route": "One closed route along that cycle's net flows, for one unit of RhSi. Others run beside it, so its net reaction needn't be the balance.", "net": {"reaction": "Rh(acac)3(g) + SiHCl3(g) + 5/2 H2(g) → RhSi(s) + 3 CH3CCH(g) + 3 CH2CO(g) + 3 HCl(g) + 3 H2O(g)", "electronic energy, and free energy at 200, 300 and 400 °C with each gas at 1 bar, in eV": {"rev-vdW-DF2": [9.99, 3.24, 1.94, 0.65], "r²SCAN+rVV10": [10.82, 4.06, 2.76, 1.47], "optB88-vdW": [10.39, 3.63, 2.33, 1.04], "RPBE": [7.66, 0.9, -0.4, -1.69]}, "agreement": "The functionals disagree on the sign at 300 °C, where they differ by up to 3.16 eV, or 170% of its mean size.", "by_other_methods": {"about": "Enthalpy at 298 K, partly from measurement. The gases and the solid's free atoms are in each method, in Gaussians, with rev-vdW-DF2's vibrations. The atoms condense by their elements' measured enthalpies of sublimation (CRC Handbook, 2000), and a compound forms from its elements in rev-vdW-DF2. It has no spin–orbit coupling, whose lowering of a heavy atom would put deposition further downhill. No rate or simulation uses it. Against the tabulated enthalpies of 12 reductions of gaseous halides and oxides by H₂, the mean absolute error was 0.46 eV (20% of the mean size) in ωB97M-V, 0.55 (23%) in ωB97M(2) and 0.35 (15%) in CCSD(T). So ωB97M-V missed our pass mark (0.5 eV and 15%). On the 26 reactions by which the slabs' methods were checked, the mean absolute error was 0.72 eV (21% of the mean size) in ωB97M-V, 0.85 (25%) in ωB97M(2) and 0.32 (9.4%) in CCSD(T). On the 3 that burn ligands, the mean absolute error was 1.68 eV (2.7% of the mean size) in ωB97M-V, 1.68 (2.7%) in ωB97M(2) and 0.32 (2.1%) in CCSD(T) (on the 1 that gave a value). No scored case had Rh or Ir.", "enthalpy_at_25_°C_eV": {"ωB97M-V": 8.44, "ωB97M(2)": 8.84}}}, "doses": [{"dose": "Rh(acac)3", "sum": "3/2 RhSi(s) + Rh(acac)3(g) → 1/2 Rh5Si3(s) + 3 CH3CCH(g) + 3 CH2CO(g) + 3 OH*", "steps": [{"step": "Rh(acac)3(g) → Rh(acac)3*", "rev-vdW-DF2": [-1.7, 0.0, 3.6, 3.6, 3.5], "r²SCAN+rVV10": [-2.1, 0.0, 3.6, 3.6, 3.5], "optB88-vdW": [-1.85, 0.0, 3.6, 3.6, 3.5], "RPBE": [0.98, 0.98, -15.2, -13.3, -12.0]}, {"step": "Rh(acac)3* → Rh(acac)2* + acac*", "note": "Its top isn't a converged saddle, but is held where a learned potential's was.", "rev-vdW-DF2": [-3.26, 0.61, 7.5, 8.7, 9.5], "r²SCAN+rVV10": [-3.37, 0.57, 7.9, 9.0, 9.8], "optB88-vdW": [-3.25, 0.42, 9.6, 10.4, 10.9], "RPBE": [-2.66, 0.23, 11.6, 12.0, 12.3], "log10_prefactor": 14.1}, {"step": "Rh(acac)2* → Rh(acac)* + acac*", "rev-vdW-DF2": [-0.9, 0.46, 7.6, 8.4, 9.0], "r²SCAN+rVV10": [-0.89, 0.58, 6.3, 7.4, 8.2], "optB88-vdW": [-0.7, 0.43, 7.9, 8.7, 9.3], "RPBE": [-0.27, 0.34, 8.9, 9.5, 10.0], "bonds_at_the_saddle": "Rh–O 3.06 Å", "log10_prefactor": 12.5}, {"step": "Rh(acac)* → Rh* + acac*", "rev-vdW-DF2": [0.78, 1.26, 1.1, 3.3, 4.8], "r²SCAN+rVV10": [0.84, 1.35, 0.0, 2.4, 4.1], "optB88-vdW": [0.85, 1.23, 1.4, 3.5, 5.0], "RPBE": [0.99, 0.99, 1.6, 3.5, 4.9], "bonds_at_the_saddle": "Rh–C 4.51 Å", "log10_prefactor": 14.3}, {"step": "acac* → CH3C(O)CHC(CH2)O* + H*", "times": "3", "rev-vdW-DF2": [-0.22, 0.57, 9.1, 10.0, 10.5], "r²SCAN+rVV10": [-0.25, 0.61, 8.7, 9.6, 10.2], "optB88-vdW": [-0.34, 0.51, 9.7, 10.4, 10.9], "RPBE": [-0.31, 0.51, 9.7, 10.4, 10.9], "bonds_at_the_saddle": "C–H 1.71 Å", "log10_prefactor": 14.9}, {"step": "CH3C(O)CHC(CH2)O* → CH3C(CH)O* + CH2CO*", "times": "3", "rev-vdW-DF2": [0.45, 1.24, -0.1, 2.2, 3.7], "r²SCAN+rVV10": [0.34, 1.3, -0.7, 1.6, 3.3], "optB88-vdW": [0.6, 1.35, -1.3, 1.2, 2.9], "RPBE": [0.26, 1.23, 0.1, 2.3, 3.8], "bonds_at_the_saddle": "C–C 2.13 Å", "log10_prefactor": 13.1}, {"step": "CH3C(CH)O* → CH3C(C)O* + H*", "times": "3", "rev-vdW-DF2": [0.83, 1.4, -0.4, 2.0, 3.7], "r²SCAN+rVV10": [0.82, 1.44, -0.8, 1.7, 3.4], "optB88-vdW": [0.81, 1.46, -1.0, 1.5, 3.3], "RPBE": [0.82, 1.51, -1.5, 1.1, 2.9], "bonds_at_the_saddle": "C–H 1.64 Å", "log10_prefactor": 14.3}, {"step": "CH3C(C)O* → CH3CC* + O*", "times": "3", "rev-vdW-DF2": [0.67, 1.56, -2.3, 0.6, 2.6], "r²SCAN+rVV10": [0.71, 1.67, -3.4, -0.4, 1.8], "optB88-vdW": [0.61, 1.42, -0.8, 1.8, 3.6], "RPBE": [0.74, 1.46, -1.2, 1.5, 3.3], "bonds_at_the_saddle": "C–O 2.23 Å", "log10_prefactor": 14.3}, {"step": "CH3CC* + H* → CH3CCH*", "times": "3", "rev-vdW-DF2": [-0.6, 0.58, 7.1, 8.2, 8.9], "r²SCAN+rVV10": [-0.57, 0.63, 6.7, 7.8, 8.6], "optB88-vdW": [-0.63, 0.66, 6.3, 7.5, 8.3], "RPBE": [-0.59, 0.69, 6.0, 7.2, 8.1], "bonds_at_the_saddle": "C–H 1.60 Å", "log10_prefactor": 13.3}, {"step": "CH3CCH* → CH3CCH(g)", "times": "3", "rev-vdW-DF2": [2.09, 2.09, -3.6, 0.1, 2.7], "r²SCAN+rVV10": [2.29, 2.29, -5.8, -1.7, 1.2], "optB88-vdW": [2.06, 2.06, -3.3, 0.4, 2.9], "RPBE": [1.3, 1.3, 4.8, 7.1, 8.6], "log10_prefactor": 18.5}, {"step": "CH2CO* → CH2CO(g)", "times": "3", "rev-vdW-DF2": [1.69, 1.69, 1.0, 4.0, 6.1], "r²SCAN+rVV10": [1.94, 1.94, -1.6, 1.8, 4.2], "optB88-vdW": [1.63, 1.63, 1.7, 4.6, 6.6], "RPBE": [0.87, 0.87, 9.8, 11.2, 12.3], "log10_prefactor": 18.9}, {"step": "H* + O* → OH*", "times": "3", "rev-vdW-DF2": [-1.08, 0.44, 9.0, 9.7, 10.2], "r²SCAN+rVV10": [-1.16, 0.5, 8.4, 9.2, 9.8], "optB88-vdW": [-1.0, 0.54, 7.9, 8.8, 9.5], "RPBE": [-1.16, 0.42, 9.2, 9.9, 10.4], "bonds_at_the_saddle": "O–H 1.62 Å", "log10_prefactor": 13.6}, {"step": "Rh* → Rh(s)", "reaction_energy_eV": {"rev-vdW-DF2": -0.7, "r²SCAN+rVV10": -0.77, "optB88-vdW": -0.65, "RPBE": -0.54}}, {"step": "5/2 RhSi(s) → 1/2 Rh5Si3(s) + Si*", "times": "3/5", "reaction_energy_eV": {"rev-vdW-DF2": 0.69, "r²SCAN+rVV10": 0.85, "optB88-vdW": 0.67, "RPBE": 0.67}}, {"step": "3/4 Rh(s) + Si* → 1/4 Rh3Si4(s)", "times": "4/3", "reaction_energy_eV": {"rev-vdW-DF2": -0.84, "r²SCAN+rVV10": -1.01, "optB88-vdW": -0.78, "RPBE": -0.84}}, {"step": "5/11 Rh3Si4(s) → 3/11 Rh5Si3(s) + Si*", "times": "11/15", "reaction_energy_eV": {"rev-vdW-DF2": 0.23, "r²SCAN+rVV10": 0.37, "optB88-vdW": 0.22, "RPBE": 0.23}}]}, {"dose": "SiHCl3", "sum": "1/2 Rh5Si3(s) + SiHCl3(g) → 5/2 RhSi(s) + HCl(g) + 2 Cl*", "steps": [{"step": "SiHCl3(g) → SiHCl3*", "rev-vdW-DF2": [-0.49, 0.0, 4.8, 4.8, 4.8], "r²SCAN+rVV10": [-0.55, 0.0, 4.8, 4.8, 4.8], "optB88-vdW": [-0.58, 0.0, 4.8, 4.8, 4.8], "RPBE": [0.23, 0.23, -1.0, -0.4, 0.1]}, {"step": "SiHCl3* → SiCl3* + H*", "rev-vdW-DF2": [-0.98, 0.04, 11.8, 11.8, 11.9], "r²SCAN+rVV10": [-1.07, 0.04, 11.7, 11.8, 11.8], "optB88-vdW": [-0.94, 0.08, 11.4, 11.5, 11.6], "RPBE": [-0.59, 0.14, 10.7, 10.9, 11.1], "bonds_at_the_saddle": "Si–H 1.56 Å", "log10_prefactor": 12.2}, {"step": "SiCl3* → SiCl2* + Cl*", "note": "Its lowest proposed path had no saddle. Any further barrier is the height of a pose on that path over the lowest one.", "rev-vdW-DF2": [-0.65, 0.0, 13.0, 13.1, 13.1], "r²SCAN+rVV10": [-0.69, 0.0, 13.0, 13.1, 13.0], "optB88-vdW": [-0.64, 0.0, 13.0, 13.0, 12.9], "RPBE": [-0.79, 0.0, 13.0, 13.1, 13.1], "log10_prefactor": 13.1}, {"step": "SiCl2* → SiCl* + Cl*", "rev-vdW-DF2": [-0.04, 0.29, 9.8, 10.4, 10.7], "r²SCAN+rVV10": [-0.01, 0.32, 9.5, 10.1, 10.5], "optB88-vdW": [-0.05, 0.3, 9.7, 10.3, 10.7], "RPBE": [-0.3, 0.22, 10.6, 11.0, 11.2], "bonds_at_the_saddle": "Si–Cl 3.46 Å", "log10_prefactor": 12.9}, {"step": "SiCl* → Cl* + Si*", "rev-vdW-DF2": [-0.34, 0.39, 8.2, 8.9, 9.4], "r²SCAN+rVV10": [-0.35, 0.46, 7.4, 8.3, 8.9], "optB88-vdW": [-0.38, 0.4, 8.0, 8.7, 9.3], "RPBE": [-0.28, 0.49, 7.1, 8.0, 8.6], "bonds_at_the_saddle": "Si–Cl 2.31 Å", "log10_prefactor": 12.3}, {"step": "1/2 Rh5Si3(s) + Si* → 5/2 RhSi(s)", "reaction_energy_eV": {"rev-vdW-DF2": -0.69, "r²SCAN+rVV10": -0.85, "optB88-vdW": -0.67, "RPBE": -0.67}}, {"step": "Cl* + H* → HCl*", "rev-vdW-DF2": [1.31, 1.39, -1.0, 1.5, 3.3], "r²SCAN+rVV10": [1.46, 1.57, -2.9, -0.1, 1.9], "optB88-vdW": [1.38, 1.49, -2.1, 0.6, 2.5], "RPBE": [1.33, 1.46, -1.7, 0.9, 2.8], "bonds_at_the_saddle": "Cl–H 1.41 Å", "log10_prefactor": 13.8}, {"step": "HCl* → HCl(g)", "rev-vdW-DF2": [0.34, 0.34, 10.8, 11.3, 11.7], "r²SCAN+rVV10": [0.37, 0.37, 10.4, 11.0, 11.4], "optB88-vdW": [0.37, 0.37, 10.4, 11.0, 11.4], "RPBE": [-0.01, 0.0, 13.0, 13.1, 13.1], "log10_prefactor": 14.3}]}, {"dose": "H2", "sum": "5/2 H2(g) + 2 Cl* + 3 OH* → 2 HCl(g) + 3 H2O(g)", "steps": [{"step": "H2(g) → H2*", "times": "5/2", "rev-vdW-DF2": [-0.05, 0.0, 5.8, 5.7, 5.7], "r²SCAN+rVV10": [-0.05, 0.0, 5.8, 5.7, 5.7], "optB88-vdW": [-0.07, 0.0, 5.8, 5.7, 5.7], "RPBE": [0.01, 0.01, 5.8, 5.7, 5.7]}, {"step": "H2* → 2 H*", "times": "5/2", "note": "Its top is the highest of several saddles.", "rev-vdW-DF2": [-0.52, 0.21, 8.6, 8.8, 9.0], "r²SCAN+rVV10": [-0.69, 0.15, 9.3, 9.4, 9.5], "optB88-vdW": [-0.55, 0.32, 7.4, 7.8, 8.1], "RPBE": [-0.46, 0.39, 6.7, 7.3, 7.7], "bonds_at_the_saddle": "H–H 1.30 Å", "log10_prefactor": 10.7}, {"step": "Cl* + H* → HCl*", "times": "2", "values": "as above"}, {"step": "HCl* → HCl(g)", "times": "2", "values": "as above"}, {"step": "OH* + H* → H2O*", "times": "3", "rev-vdW-DF2": [0.85, 1.15, 1.0, 3.0, 4.5], "r²SCAN+rVV10": [0.95, 1.26, -0.2, 2.0, 3.6], "optB88-vdW": [0.98, 1.3, -0.6, 1.7, 3.3], "RPBE": [0.91, 1.28, -0.4, 1.9, 3.5], "bonds_at_the_saddle": "O–H 1.26 Å", "log10_prefactor": 13.1}, {"step": "H2O* → H2O(g)", "times": "3", "rev-vdW-DF2": [0.65, 0.65, 9.1, 10.1, 10.8], "r²SCAN+rVV10": [0.77, 0.77, 7.9, 9.1, 10.0], "optB88-vdW": [0.63, 0.63, 9.3, 10.3, 11.0], "RPBE": [0.27, 0.27, 13.0, 13.1, 13.1], "log10_prefactor": 15.9}]}]}, "competing_reactions": {"fastest_steps_of_each_reactant_and_ligand": {"Rh(acac)3*": [{"step": "Rh(acac)3* → Rh(acac)2* + acac*", "values": "as above"}, {"step": "Rh(acac)3* → Rh(acac)3(g)", "rev-vdW-DF2": [1.7, 1.7, 3.3, 6.4, 8.6], "r²SCAN+rVV10": [2.1, 2.1, -1.0, 2.8, 5.5], "optB88-vdW": [1.85, 1.85, 1.7, 5.1, 7.5], "RPBE": [-0.98, 0.0, 13.0, 13.1, 13.1], "log10_prefactor": 21.4}, {"step": "Rh(acac)3* → Rh(CH3C(O)CHC(CH2)O)(acac)2* + H*", "rev-vdW-DF2": [-2.0, 0.82, 5.1, 6.4, 7.3], "r²SCAN+rVV10": [-2.13, 0.82, 5.1, 6.4, 7.3], "optB88-vdW": [-2.23, 0.86, 4.7, 6.1, 7.0], "RPBE": [-1.53, 1.0, 3.2, 4.8, 5.9], "bonds_at_the_saddle": "C–H 1.78 Å", "log10_prefactor": 13.6}], "SiHCl3*": [{"step": "SiHCl3* → SiHCl3(g)", "rev-vdW-DF2": [0.49, 0.49, 11.1, 11.9, 12.4], "r²SCAN+rVV10": [0.55, 0.55, 10.5, 11.4, 11.9], "optB88-vdW": [0.58, 0.58, 10.2, 11.1, 11.7], "RPBE": [-0.23, 0.0, 13.0, 13.1, 13.1], "log10_prefactor": 16.2}, {"step": "SiHCl3* → SiCl3* + H*", "values": "as above"}, {"step": "SiHCl3* → SiHCl2* + Cl*", "note": "Its top isn't a converged saddle, but is held where a learned potential's was.", "rev-vdW-DF2": [-1.49, 0.16, 10.7, 11.0, 11.2], "r²SCAN+rVV10": [-1.59, 0.19, 10.4, 10.7, 10.9], "optB88-vdW": [-1.37, 0.19, 10.4, 10.7, 10.9], "RPBE": [-1.2, 0.28, 9.4, 9.9, 10.3], "log10_prefactor": 12.3}], "H2*": [{"step": "H2* → H2(g)", "rev-vdW-DF2": [0.05, 0.05, 11.7, 11.7, 11.6], "r²SCAN+rVV10": [0.05, 0.05, 11.7, 11.7, 11.6], "optB88-vdW": [0.07, 0.07, 11.6, 11.5, 11.5], "RPBE": [-0.01, 0.0, 12.4, 12.3, 12.1], "log10_prefactor": 12.2}, {"step": "H2* → 2 H*", "values": "as above"}], "acac*": [{"step": "acac* → CH3C(O)CHC(CH2)O* + H*", "values": "as above"}]}, "the_precursor_alone": {"about": "One dose and purge of the precursor on the clean face at 400 °C, in rev-vdW-DF2's simulation.", "gases_given_off_less_taken_up_per_nm2": {"CH3CCH(g)": 10, "CH2CO(g)": 6.8, "H2(g)": 5.5, "CO(g)": 4.8, "Rh(acac)3(g)": -3.5, "H2O(g)": 1.9, "CO2(g)": 0.94}, "left_on_each_nm2": {"O*": 4.0, "OH*": 1.5, "CH3C(C)O*": 0.23, "CH3C(CH)O*": 0.067}, "one_of_its_routes": "3/2 RhSi(s) + Rh(acac)3(g) → 1/2 Rh5Si3(s) + 3 CH3CCH(g) + 3 CH2CO(g) + 3/2 H2(g) + 3 O*", "steps": [{"step": "Rh(acac)3(g) → Rh(acac)3*", "values": "as above"}, {"step": "Rh(acac)3* → Rh(acac)2* + acac*", "values": "as above"}, {"step": "Rh(acac)2* → Rh(acac)* + acac*", "values": "as above"}, {"step": "Rh(acac)* → Rh* + acac*", "values": "as above"}, {"step": "acac* → CH3C(O)CHC(CH2)O* + H*", "times": "3", "values": "as above"}, {"step": "CH3C(O)CHC(CH2)O* → CH3C(CH)O* + CH2CO*", "times": "3", "values": "as above"}, {"step": "CH3C(CH)O* → CH3C(C)O* + H*", "times": "3", "values": "as above"}, {"step": "CH3C(C)O* → CH3CC* + O*", "times": "3", "values": "as above"}, {"step": "CH3CC* + H* → CH3CCH*", "times": "3", "values": "as above"}, {"step": "CH3CCH* → CH3CCH(g)", "times": "3", "values": "as above"}, {"step": "CH2CO* → CH2CO(g)", "times": "3", "values": "as above"}, {"step": "2 H* → H2*", "times": "3/2", "note": "Its top is the highest of several saddles.", "rev-vdW-DF2": [0.52, 0.73, 6.4, 7.7, 8.5], "r²SCAN+rVV10": [0.69, 0.84, 5.3, 6.7, 7.7], "optB88-vdW": [0.55, 0.88, 4.9, 6.4, 7.5], "RPBE": [0.46, 0.84, 5.3, 6.7, 7.7], "bonds_at_the_saddle": "H–H 1.30 Å", "log10_prefactor": 14.1}, {"step": "H2* → H2(g)", "times": "3/2", "values": "as above"}, {"step": "Rh* → Rh(s)", "values": "as above"}, {"step": "5/2 RhSi(s) → 1/2 Rh5Si3(s) + Si*", "times": "3/5", "values": "as above"}, {"step": "3/4 Rh(s) + Si* → 1/4 Rh3Si4(s)", "times": "4/3", "values": "as above"}, {"step": "5/11 Rh3Si4(s) → 3/11 Rh5Si3(s) + Si*", "times": "11/15", "values": "as above"}]}, "by_thermodynamics": {"about": "Each reactant's most favourable overall reaction by itself or with the film, whatever its rate, among the calculated solids and this network's gases, by rev-vdW-DF2's free energy at 300 °C.", "Rh(acac)3": {"reaction": "9 RhSi(s) + Rh(acac)3(g) → 2 Rh5Si3(s) + 3 SiO2(s) + 39/4 C(s) + 21/4 CH4(g)", "electronic energy, and free energy at 200, 300 and 400 °C with each gas at 1 bar, in eV": {"rev-vdW-DF2": [-16.01, -18.42, -18.85, -19.25], "r²SCAN+rVV10": [-17.09, -19.49, -19.93, -20.33], "optB88-vdW": [-16.74, -19.14, -19.58, -19.98], "RPBE": [-13.93, -16.34, -16.77, -17.17]}, "agreement": "The functionals agree on the sign at 300 °C, where they differ by up to 3.16 eV, or 17% of its mean size."}, "SiHCl3": {"reaction": "3/4 RhSi(s) + SiHCl3(g) → 1/4 Rh3Si4(s) + 3/4 SiCl4(g) + 1/2 H2(g)", "electronic energy, and free energy at 200, 300 and 400 °C with each gas at 1 bar, in eV": {"rev-vdW-DF2": [-0.01, -0.08, -0.09, -0.1], "r²SCAN+rVV10": [-0.02, -0.09, -0.1, -0.11], "optB88-vdW": [0.02, -0.05, -0.06, -0.07], "RPBE": [0.06, -0.01, -0.02, -0.03]}, "agreement": "The functionals agree on the sign at 300 °C, where they differ by up to 0.08 eV."}, "H2": "none"}, "decomposition_in_the_gas": {"method": "Single points in Gaussian bases in our DFT code, on PBE0-D3(BJ) structures, for the single steps that a search with the learned potential OrbMol-v2 found likeliest. Saddles have transition-state theory's rates, and bonds that break without one a ceiling, from rejoining at every collision. The rates are for 10 Pa of the vapour in 100 Pa of N2, and are forward ones alone, so less is lost where the products rejoin. Surfaces, chains and routes of several steps aren't counted, and can be far faster. Against 5 measured rates of silanes' and aluminium alkyls' eliminations at high pressure, the rates were off by a mean factor of 18.1 in ωB97M-V, 19.8 in PBE0-D3(BJ) and 86.0 in r²SCAN-D4. As free-energy barriers, in ωB97M-V, 8 differences between them of over 0.2 eV (0.68 on average) were 29% off, and 100% had the right sign. So ωB97M-V missed our pass mark (tenfold, with differences under 50% off and 85% right in sign). No transition metal's rate was checked, nor the slowing at low pressure. These rates aren't in the simulation.", "Rh(acac)3": {"fastest_at_400_°C": "Rh(acac)3 → Rh(acac)2 + acac", "log10 of a ceiling on the calculated channels' forward rate per second at 200, 300 and 400 °C": {"ωB97M-V": [-8.3, -3.0, 0.8], "PBE0-D3(BJ)": [-8.3, -2.9, 0.8], "r²SCAN-D4": [-11.1, -5.8, -1.7], "ωB97M(2)": [-11.8, -5.9, -1.7]}}, "SiHCl3": {"fastest_at_400_°C": "SiHCl3 → SiCl2 + HCl", "log10 of the calculated channels' forward rate per second at 200, 300 and 400 °C": {"ωB97M-V": [-18.0, -12.5, -8.6], "PBE0-D3(BJ)": [-16.2, -11.0, -7.4], "r²SCAN-D4": [-15.6, -10.5, -7.0], "ωB97M(2)": [-18.8, -13.1, -9.2], "CCSD(T)": [-18.4, -12.8, -8.9]}}, "H2": {"fastest_at_400_°C": "H2 → 2 H", "log10 of a ceiling on the calculated channels' forward rate per second at 200, 300 and 400 °C": {"ωB97M-V": [-39.8, -31.6, -25.8], "PBE0-D3(BJ)": [-38.0, -30.1, -24.5], "r²SCAN-D4": [-39.4, -31.3, -25.6], "ωB97M(2)": [-39.8, -31.6, -25.8], "CCSD(T)": [-40.2, -31.9, -26.1]}}}}, "simulated_growth": {"about": "Simulated every 25 °C. Growth is the metal's atoms a nm² in the last cycle, and counts from 0.15. It's unlimited, as in chemical vapour deposition, if it's over 30 or if a dose of the precursor by itself still deposits over a quarter as much after 200 to 1,900 s of it, on the shared steps, which lack any traps or routes that this cycle's add. That deposit may then still be changing, by tenfold or more. What one reactant deposits otherwise is named at about that share, and etching is a net loss of the metal. Such rates assume an endless supply of gas. Self-limited growth needn't be saturated, since the cycle may clear the residues that stop a reactant by itself. A window is where growth is self-limited, the metal's share of the deposit is within 9 at.% of the film's, the precursor doesn't go on depositing with its residues, and no foreign solid is named. One is named only if it's favoured at the end of every dose (in unlimited growth, of the precursor's), among the elements and the incomplete set of compounds, nearly all binary, that were calculated. The face also has to hold over one atom a nm² of each of its foreign elements, even if only in whole ligands, so a solid may be favoured within a window too. Of several, the one that gains most for each of its atoms is named, though another may be more stable. Here the precursor by itself gets up to 2,900 s, which end in up to 600 doses of 2 s. Wherever growth passed those tests as self-limited, up to five cycles were also run with the precursor's dose 100 times as long, and likewise with that of any co-reactant with Al or Zn. The precursor's part of a deposit is its metal, and that co-reactant's is all the rest. Unless that part was then under 4.5 atoms a nm², or under 7.5 times the usual growth, whole runs followed with the dose 10 and 100 times as long, and one that swings gives its mean. A rise from one length to the next is steep if each usual dose's length adds over 0.15 atoms a nm², and over a quarter of the usual growth. Growth doesn't count as self-limited where that part passes 45 atoms a nm² (80 for the precursor on a metal, with a co-reactant of Si or B, or with one of Al or Zn where the precursor alone deposits under 0.15) with or after a steep rise, even if it then levels off. Where the hundredfold dose gave under 45, but over 13.5 and over 22.5 times the usual growth, a dose 1,000 times as long was run too, which counts only if its own rise is steep. All those runs start from the clean face, which a longer dose can poison sooner, so a rise can be missed. The amounts are given up to 400 °C, and not for the further runs. All four functionals put every checked deposition from a halide, a carbonyl or RuO4 too far uphill, by about half of its enthalpy's mean size, so a lack of growth, or etching, may be false even where they agree.", "doubt": "At 450 °C in r²SCAN+rVV10 the deposit's ratio of Si to Rh is over an eighth off 1, so some or all of it is another silicide or the metal, though it counts as RhSi. Any metal from the precursor by itself grows at this compound face's rates, though it would soon cover the face, so such growth may be false. The precursor's carbon has no sink in the model's main runs, so any that stays shuts the face, and limits the growth by assumption. A lack of deposition by the precursor alone, or a window's upper end, is therefore no sign that it's stable. In the other limit, if its carbon can also become graphite with no barrier, which may be too easy, the precursor alone first goes on depositing at 375 °C in rev-vdW-DF2. Only bare C atoms and chains become graphite, so any other fragments can jam the face, and delay that by over 100 K. Growth counts as self-limited at 475 to 500 °C in rev-vdW-DF2, though it's unlimited at a lower temperature. Only thresholds tell the two apart, so it may still rise in step with the dose. In rev-vdW-DF2 at 375 to 400 °C a dose converts or removes nearly all of the main solid in the one layer within reach, so with a deeper reach it might go on.", "rev-vdW-DF2": {"outcomes": {"50 to 100 °C": "no growth of RhSi", "125 °C": "no growth of RhSi, with solid SiO2 favoured", "150 °C": "no growth of RhSi, with solid C favoured", "175 to 250 °C": "no growth of RhSi, with solid SiO2 favoured", "275 to 325 °C": "self-limited growth, with solid SiO2 favoured", "350 °C": "self-limited growth, with solid C favoured", "375 °C": "self-limited growth, off the film's composition; a dose converts or removes nearly all of the main solid within reach, so the amounts may depend on that assumed depth", "400 °C": "unlimited growth, off the film's composition, with solid C favoured; a dose converts or removes nearly all of the main solid within reach, so the amounts may depend on that assumed depth", "425 to 450 °C": "unlimited growth, off the film's composition, with solid C favoured", "475 to 500 °C": "self-limited growth, off the film's composition", "525 to 650 °C": "unlimited growth, off the film's composition, with solid SiO2 favoured"}, "°C": [100, 150, 200, 250, 300, 350, 400], "Rh in a cycle": [0, 0, 0, 0.05, 0.65, 2.0, 3.5], "Si in a cycle": [0, 0, 0, 0.05, 0.63, 1.5, 2.1], "Rh from the precursor alone, with no sink for its carbon": [0, 0, 0, 0, 0, 0, 1.6], "Rh from the precursor alone, if its residues can form solids, and its carbon graphite, with no barrier": [0, 0, 0, 0, 0, 0, 1.8], "C left in broken ligands by its first dose": [8.4, 12, 12, 13, 14, 7.7, 0.96], "at_250_°C_where_the_cycles_give_no_growth": {"left_on_each_nm2": {"CH3C(CH)O*": 5.2, "Cl*": 3.7, "Si*": 0.49, "CH3C(C)O*": 0.13}, "most_limiting_step": "CH3C(C)O* → CH3CC* + O*, in the dose and purge of SiHCl3. Its barrier on the bare face is 1.56 eV. Made ten times faster both ways, it raises the growth a few cycles later from 0.05 to 0.12, the most of 33 tried that pile up no residue. Over the last 20 of 200 more cycles the mean growth is 0.12 with that haste, and 0.05 without."}}, "r²SCAN+rVV10": {"outcomes": {"50 to 150 °C": "no growth of RhSi", "175 to 300 °C": "no growth of RhSi, with solid SiO2 favoured", "325 to 400 °C": "self-limited growth, with solid SiO2 favoured", "425 to 450 °C": "self-limited growth", "475 to 500 °C": "self-limited growth, off the film's composition; a dose converts or removes nearly all of the main solid within reach, so the amounts may depend on that assumed depth", "525 to 650 °C": "self-limited growth, off the film's composition"}, "°C": [100, 150, 200, 250, 300, 350, 400], "Rh in a cycle": [0, 0, 0, 0, 0.096, 0.69, 2.0], "Si in a cycle": [0, 0, 0, 0, 0.1, 0.69, 2.0], "Rh from the precursor alone, with no sink for its carbon": [0, 0, 0, 0, 0, 0, 0], "Rh from the precursor alone, if its residues can form solids, and its carbon graphite, with no barrier": [0, 0, 0, 0, 0, 0, 0], "C left in broken ligands by its first dose": [8.5, 9.0, 12, 14, 15, 14, 8.5], "at_300_°C_where_the_cycles_give_no_growth": {"left_on_each_nm2": {"CH3C(CH)O*": 4.8, "SiCl2*": 2.6, "Si*": 1.9, "Cl*": 0.77}, "most_limiting_step": "CH3CCH* → CH3CCH(g), in the dose and purge of Rh(acac)3. Its barrier on the bare face is 2.29 eV. Made ten times faster both ways, it raises the growth a few cycles later from 0.096 to 0.2, the most of 35 tried that pile up no residue. Over the last 20 of 200 more cycles the mean growth is 0.2 with that haste, and 0.096 without."}}, "optB88-vdW": {"outcomes": {"50 to 100 °C": "no growth of RhSi", "125 to 250 °C": "no growth of RhSi, with solid SiO2 favoured", "275 °C": "self-limited growth, with solid SiO2 favoured", "300 °C": "self-limited growth, off the film's composition, with solid SiO2 favoured", "325 to 400 °C": "self-limited growth, off the film's composition; a dose converts or removes nearly all of the main solid within reach, so the amounts may depend on that assumed depth", "425 to 650 °C": "self-limited growth, off the film's composition"}, "°C": [100, 150, 200, 250, 300, 350, 400], "Rh in a cycle": [0, 0, 0, 0.13, 1.1, 2.5, 3.3], "Si in a cycle": [0, 0, 0, 0.12, 0.64, 1.5, 1.9], "Rh from the precursor alone, with no sink for its carbon": [0, 0, 0, 0, 0, 0, 0], "Rh from the precursor alone, if its residues can form solids, and its carbon graphite, with no barrier": [0, 0, 0, 0, 0, 0, 0], "C left in broken ligands by its first dose": [8.7, 13, 13, 12, 8.5, 0.94, 0], "at_250_°C_where_the_cycles_give_no_growth": {"left_on_each_nm2": {"Cl*": 4.8, "CH3C(CH)O*": 3.0, "CH3*": 0.88, "OH*": 0.88}, "most_limiting_step": "CH3CCH* → CH3CCH(g), in the dose and purge of SiHCl3. Its barrier on the bare face is 2.06 eV. Made ten times faster both ways, it raises the growth a few cycles later from 0.13 to 0.2, the most of 32 tried that pile up no residue. Over the last 20 of 200 more cycles the mean growth is 0.2 with that haste, and 0.13 without."}}, "RPBE": {"outcomes": {"50 to 650 °C": "no growth of RhSi"}, "°C": [100, 150, 200, 250, 300, 350, 400], "Rh in a cycle": [0, 0, 0, 0, 0, 0, 0], "Si in a cycle": [0, 0, 0, 0, 0, 0, 0], "Rh from the precursor alone, with no sink for its carbon": [0, 0, 0, 0, 0, 0, 0], "Rh from the precursor alone, if its residues can form solids, and its carbon graphite, with no barrier": [0, 0, 0, 0, 0, 0, 0], "C left in broken ligands by its first dose": [0, 0, 0, 0, 0, 0, 0], "at_400_°C_where_the_cycles_give_no_growth": {"left_on_each_nm2": {"Si*": 1.8}}}, "rev-vdW-DF2, if every adsorbate crowds every other": {"50 to 75 °C": "no growth of RhSi", "100 °C": "no growth of RhSi, with solid SiO2 favoured", "125 to 200 °C": "no growth of RhSi, with solid C favoured", "225 to 275 °C": "no growth of RhSi, with solid SiO2 favoured", "300 °C": "self-limited growth, with solid SiO2 favoured", "325 to 525 °C": "self-limited growth, off the film's composition", "550 to 650 °C": "unlimited growth, off the film's composition, with solid SiO2 favoured"}, "rev-vdW-DF2, if a metal atom can join or leave the film with one halogen, as at a kink": {"50 to 100 °C": "no growth of RhSi", "125 °C": "no growth of RhSi, with solid SiO2 favoured", "150 °C": "no growth of RhSi, with solid C favoured", "175 to 250 °C": "no growth of RhSi, with solid SiO2 favoured", "275 to 325 °C": "self-limited growth, with solid SiO2 favoured", "350 °C": "self-limited growth, with solid C favoured", "375 °C": "self-limited growth, off the film's composition; a dose converts or removes nearly all of the main solid within reach, so the amounts may depend on that assumed depth", "400 °C": "unlimited growth, off the film's composition, with solid C favoured; a dose converts or removes nearly all of the main solid within reach, so the amounts may depend on that assumed depth", "425 to 450 °C": "unlimited growth, off the film's composition, with solid C favoured", "475 to 500 °C": "self-limited growth, off the film's composition", "525 to 650 °C": "unlimited growth, off the film's composition, with solid SiO2 favoured"}}, "one_simulated_cycle": {"about": "Cycle 8 of rev-vdW-DF2's simulation at 325 °C, on each nm². Only the largest amounts are given.", "doses": [{"dose": "Rh(acac)3", "gases_given_off_less_taken_up": {"H2(g)": 2.6, "CH2CO(g)": 2.3, "CO(g)": 2.0, "CH3CCH(g)": 1.9, "Rh(acac)3(g)": -1.3, "C2H2(g)": 0.42, "C2H4(g)": 0.15}, "left_after_its_purge": {"CH3C(CH)O*": 2.8, "OH*": 1.1, "CH3C(C)O*": 1.0, "O*": 0.66, "Cl*": 0.61}, "change_in_solids": {"RhSi(s)": -1.9, "Rh5Si3(s)": 0.62, "Rh2Si(s)": 0.035}}, {"dose": "SiHCl3", "gases_given_off_less_taken_up": {"SiHCl3(g)": -3.4, "SiCl2(g)": 2.2, "HCl(g)": 1.4, "CH3CCH(g)": 1.1, "H2(g)": 0.47, "H2O(g)": 0.13, "C2H2(g)": 0.039}, "left_after_its_purge": {"Cl*": 5.1, "CH3C(CH)O*": 1.9, "OH*": 1.7, "O*": 1.0, "CH3C(C)O*": 0.76}, "change_in_solids": {"RhSi(s)": 3.1, "Rh5Si3(s)": -0.6, "Rh2Si(s)": -0.032}}, {"dose": "H2", "gases_given_off_less_taken_up": {"H2(g)": -4.5, "HCl(g)": 4.5, "H2O(g)": 2.8, "CH3CCH(g)": 0.65, "CH3CHCH2(g)": 0.091, "CO(g)": 0.058, "CO2(g)": 0.032}, "left_after_its_purge": {"CH3C(CH)O*": 1.2, "Cl*": 0.61, "CH3C(C)O*": 0.49, "OH*": 0.49, "O*": 0.19, "CH3CC*": 0.086}, "change_in_solids": {}}]}, "simulated_window_up_to_400_°C": {"rev-vdW-DF2": "none", "r²SCAN+rVV10": "none", "optB88-vdW": "none", "RPBE": "none", "agreement": "No functional has one.", "rev-vdW-DF2, if every adsorbate crowds every other": "none", "rev-vdW-DF2, if a metal atom can join or leave the film with one halogen, as at a kink": "none", "self-limited growth, without the window's other conditions": {"rev-vdW-DF2": "275 to 375 °C", "r²SCAN+rVV10": "325 to 400 °C", "optB88-vdW": "275 to 400 °C", "RPBE": "none"}}}